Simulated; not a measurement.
{"formula": "Pb(OH)Br", "space_group": "Pnma", "property": "Seebeck coefficient against doping and temperature", "of": {"carriers": "electrons"}, "method": {"name": "Boltzmann equation at a constant relaxation time, on HSE06's bands with spin–orbit coupling, as our own script fitted them to its levels and r²SCAN's", "program": "The DFT code and BoltzTraP2 26.3.1", "known_error": "In our only tests with gaps over 1 eV in r²SCAN, on three oxides and TiCoSb, whose gaps reach 2.2 eV, it fell short of all 14 measured coefficients, typically by a third. Our checks add no k-points between the lines that a note describes, so a value can occasionally be off by several times what they show, above all where many bands cross near an edge, as in a supercell."}, "notes": ["Each mass is that of one parabolic band with as many electrons and the same conductivity or Seebeck coefficient.", "The values without an axis are for grains of all orientations side by side.", "While one sign of carrier conducts, the coefficient depends on how the relaxation time changes with energy, and not on its length. The second set of values has scattering in proportion to the density of states, which in doped crystals missed measurements by more, nearly always falling short, and sometimes had the wrong sign.", "The highest power factor is sought among the dopings of 10¹⁷ to 10²¹ per cm³ that give the coefficient the carriers' own sign, and leave the Fermi level within 0.5 eV of the gap.", "Doping only moves the Fermi level in the static crystal's bands, which is crude at 10²¹ per cm³. Phonon drag and polarons are left out, and whether the crystal can be so doped or so heated isn't calculated.", "The remaining notes are on the crystal's structure and ground state.", "The gap in r²SCAN is typically 20 to 30% too narrow, by our tests.", "With spin–orbit coupling a gap in r²SCAN is usually too narrow, so it needn't be nearer the real one than the gap without."], "structure": {"cell": {"a": 7.447, "b": 4.11, "c": 10.078}, "sites": [["Pb", "4c", 0.1954, 0.25, 0.0822], ["O", "4c", 0.3794, 0.25, 0.4612], ["H", "4c", 0.3018, 0.25, 0.3842], ["Br", "4c", 0.4418, 0.25, 0.8187]], "relaxed_in": "r²SCAN", "starting_structure": "a calculated one from the Materials Project"}, "values": {"net_doping_per_cm3": [1e+18, 1e+19, 1e+20, 1e+21], "seebeck_coefficient_microvolt_per_K": {"300 K": [-580, -382, -194, -58], "600 K": [-670, -472, -277, -107], "900 K": [-721, -523, -326, -143]}, "seebeck_coefficient_with_scattering_by_density_of_states_microvolt_per_K": {"300 K": [-527, -330, -147, -11], "600 K": [-615, -417, -223, -53], "900 K": [-666, -468, -271, -92]}, "seebeck_coefficient_by_axis_microvolt_per_K": {"a": {"300 K": [-547, -350, -158, -76], "600 K": [-645, -447, -255, -116], "900 K": [-713, -515, -320, -152]}, "b": {"300 K": [-583, -386, -197, -50], "600 K": [-665, -467, -271, -91], "900 K": [-708, -510, -313, -124]}, "c": {"300 K": [null, null, -229, null], "600 K": [-708, -510, -314, null], "900 K": [-760, -562, -365, -178]}}, "conductivity_over_relaxation_time_1e18_per_ohm_m_s": {"300 K": [0.026, 0.26, 2.5, 19], "600 K": [0.021, 0.21, 2.1, 17], "900 K": [0.018, 0.18, 1.7, 14]}, "conductivity_over_relaxation_time_by_axis_1e18_per_ohm_m_s": {"a": {"300 K": [0.018, 0.18, 1.6, 7.3], "600 K": [0.011, 0.11, 1.1, 7.4], "900 K": [0.0087, 0.086, 0.84, 6.8]}, "b": {"300 K": [0.049, 0.49, 4.7, 36], "600 K": [0.04, 0.4, 3.9, 30], "900 K": [0.032, 0.32, 3.1, 25]}, "c": {"300 K": [null, null, 1.2, null], "600 K": [0.013, 0.13, 1.3, null], "900 K": [0.012, 0.12, 1.2, 12]}}, "fermi_level_above_the_conduction_band_bottom_eV": {"300 K": [-0.11, -0.05, 0.02, 0.16], "600 K": [-0.28, -0.16, -0.04, 0.13], "900 K": [-0.48, -0.3, -0.12, 0.1]}, "conductivity_mass_in_electron_masses": {"300 K": [1.1, 1.1, 1.1, 1.5], "600 K": [1.3, 1.3, 1.4, 1.7], "900 K": [1.6, 1.6, 1.6, 1.9]}, "seebeck_mass_in_electron_masses": {"300 K": [2.0, 2.0, 2.0, 2.0], "600 K": [2.0, 2.0, 2.0, 1.9], "900 K": [1.9, 1.9, 1.9, 1.9]}, "highest_power_factor_over_relaxation_time_1e10_W_per_m_K2_s": {"300 K": 10, "600 K": 22, "900 K": 31}, "doping_at_that_power_factor_per_cm3": {"300 K": 2e+20, "600 K": 4e+20, "900 K": 7e+20}, "seebeck_coefficient_at_that_power_factor_microvolt_per_K": {"300 K": -152, "600 K": -163, "900 K": -172}, "gap_of_these_bands_eV": 3.77}, "ground_state": {"method": "r²SCAN", "program": "dft", "energy_above_hull_meV_per_atom": 0, "magnetic_order": "none"}, "notes_on_the_results": {"notes": ["The bands are r²SCAN's, corrected by a fit to HSE06's own levels at 39 k-points. Near the edges the fit misses a point that is left out of it by about 2 meV, on average.", "The bands have a gap of 3.77 eV, against a gap of 3.25 eV in r²SCAN with spin–orbit coupling.", "Within 0.3 eV of their bottom, the conduction bands have minima at a point near k = (0.31, 0, 0) (2 valleys) and at a point near k = (0.33, 0.28, 0) (4 valleys, 0.15 eV higher). Here k is in the reciprocal axes of the conventional cell. Valleys with a barrier of under 15 meV between them count as one. Where two bands cross, the interpolation can make the crossing look like a valley.", "The sums count the calculated bands' states within 1.2 eV of the band edges, with BoltzTraP2's limit on the Fermi function's argument (fd._FD_XMAX) set to 60. For the second set, our script finds the mean squared velocity at each energy in bins of 0.005 meV, on up to eight randomly shifted k-meshes.", "BoltzTraP2 interpolated the bands from 520 k-points that symmetry leaves distinct, and misses further points near the edges by about 1 meV. The crystal's lattice planes lie up to 10.1 Å apart, so each k-point near a band edge was put on a line of 12 across the zone, at right angles to those planes. As a check, the sums were repeated with lines of half as many, and with a Fourier series that is smoother from one line to the next, each time with other random shifts. That changes the given tables of Seebeck coefficients and conductivities by 5% or less, with a coefficient's size taken as at least 86 μV/K and at most 500. Any that it changes by over 5%, or doesn't give, is null, as is an axis's coefficient wherever its conductivity is. So is any mass or power factor that rests on one, or itself changes by over 10%, or whose best doping isn't settled."]}, "run_times": {"this_property": ["r²SCAN+SOC single point with band energies, 9 runs (16 atoms, 36 k-points): from 6 s (bands at 4 k-points) to 45 s (bands at 76 k-points) on 16 vCPUs, summing to 2.7 min.", "Gaussian-process model of a hybrid's correction to the bands, 3 runs: 2 to 3 s each on 4 vCPUs (AMD EPYC), summing to 7 s.", "HSE06+SOC single point with band energies, 2 runs (16 atoms, 16 k-points, light settings): 74 s (bands at 18 k-points) and 2.0 min (bands at 12 k-points) on 16 vCPUs.", "r²SCAN+SOC single point with band energies, 3 runs (16 atoms, 36 k-points): from 66 s (bands at 94 k-points) to 3.0 min (bands at 95 k-points) on 16 vCPUs (Intel Xeon), summing to 5.2 min.", "BoltzTraP2, band interpolation and Boltzmann transport, 3 runs (16 atoms, 13 bands): from 26 s (520 irreducible k-points) to 34 s (385 irreducible k-points) on 4 vCPUs (AMD EPYC), summing to 94 s.", "BoltzTraP2, band interpolation and search for valleys (16 atoms, 13 bands, 242 irreducible k-points): 9 s on 4 vCPUs (AMD EPYC).", "Together these used 3.1 vCPU-hours."]}}